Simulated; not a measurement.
{"property": "migration barrier, by several methods", "host": "ZnSe", "host_structure": "zinc-blende", "defect": "interstitial Mg", "charge": 2, "unpaired_electrons": 0, "definition": "The highest point of the lowest path that was found on which the guest can travel without end in at least one direction, counted from the defect's lowest form (a form is a relaxed local minimum), at a fixed charge and spin. As for diffusion in equilibrium, the path needn't pass through that form, though a guest that starts there has to get out of it first. The guest may take a host atom's site while that atom stays beside it (within 3.3 Å for the lowest form, unless the path has a lower one, and about 4.7 Å on the way, or 0.3 Å more in the larger cell). It leaves out the energy to form the defect, and any trapping at others. That path is r²SCAN's, for travel in all three dimensions. Only this charge was tried. It needn't be the stable one at a given Fermi level.", "in_every_method": "The structures are r²SCAN's, in fixed supercells on the host's r²SCAN lattice, and the other methods' values are at those. A method shares the doubts of those that it builds on. There is no zero-point, thermal or spin–orbit term, and the two functionals have no added dispersion term. The values are for supercells with no spin polarisation, and a state with opposite moments on two parts of the defect can be lower. A charged cell has a uniform background, and no correction, which would nearly cancel in a barrier.", "check_against_measurements": "Only the two functionals were set against measurements of anything like this defect. The search can miss a lower form or path, which no later method would mend, and a measured barrier can include trapping or be along a harder direction.", "methods": [{"method": "r²SCAN", "program": "dft", "how": "Plane-wave PAW DFT, on the host's r²SCAN lattice, with the supercell fixed and all atoms free. Forms were relaxed from many starts and joined by climbing-image elastic bands, in r²SCAN at 420 eV, in 64 sites with 2×2×2 k-points. The search then went on from its low forms and hops in 128 sites with one mean-value k-point. In all it took 67 relaxations and 32 bands in r²SCAN. r²SCAN's barrier is from single points on the deciding structures, at 520 eV with 2×2×2 k-points. Those runs were made earlier, and aren't among the times below.", "known_error": "It missed 10 loosely measured barriers of interstitials, most in nitrides, by 0.43 eV on average (at worst 1.15 too low).", "barrier_eV": 0.79}, {"method": "HSE06", "program": "dft", "how": "r²SCAN's value, plus the change from r²SCAN to HSE06 in self-consistent single points, in 64 sites at 520 eV with 2×2×2 k-points.", "known_error": "With its own structures it did about as well as r²SCAN on those.", "barrier_eV": 0.81}, {"method": "RPA+ on r²SCAN's orbitals", "program": "dft", "how": "r²SCAN's value, plus the change from r²SCAN to exact exchange with random-phase correlation and a local short-range correction, evaluated once on r²SCAN's orbitals. That is for the whole cell of 64 sites at 500 eV, without the cores' correlation, at the one k-point (½, ½, 0).", "known_error": "It wasn't checked on this sort of defect, and was no nearer than r²SCAN to other guests' measured barriers. Another k-point moved its change by up to 0.24 eV in a test with a small gap, and by 0.03 or less in four others.", "barrier_eV": 0.83, "each_run_with_its_scf": ["33.9 minutes on 32 vCPUs, with 25 GiB", "31.3 minutes on 32 vCPUs, with 25 GiB"]}, {"method": "RPA+ on HSE06's orbitals", "program": "dft", "how": "HSE06's value, plus the change from HSE06 to exact exchange with random-phase correlation and a local short-range correction, evaluated once on HSE06's orbitals. That is for the whole cell of 64 sites at 500 eV, without the cores' correlation, at the one k-point (½, ½, 0).", "known_error": "It wasn't checked on this sort of defect, and was no nearer than r²SCAN to other guests' measured barriers. Other k-points moved its change by up to 0.05 eV in five hops in Si and Ge.", "barrier_eV": 0.83, "each_run_with_its_scf": ["37.8 minutes on 32 vCPUs, with 33 GiB", "39.0 minutes on 32 vCPUs, with 33 GiB"]}, {"method": "CCSD(T) embedded in RPA+", "program": "dft", "how": "The value in RPA+ on HSE06's orbitals, plus the change when coupled cluster with singles, doubles and perturbative triples replaces it for a region around the defect, in the same cell and at the same k-point. It keeps about 8 to 11 virtual natural orbitals for each occupied one, with an MP2 correction for more. The rest of the crystal stays in RPA+.", "known_error": "It wasn't checked on this sort of defect, and was no nearer than r²SCAN to other guests' measured barriers. A larger region or more virtual orbitals moved it by up to 0.03 eV in five simple closed-shell hops.", "why_null": "It wasn't run, since a region of whole shells, with all the nearest neighbours of the atoms that change, would have over about 48 occupied orbitals, the limit that was set for these machines' memory.", "barrier_eV": null}], "structures": {"about": "r²SCAN's places in the smaller cell, in Å, of the atoms near the change, at the minimum and then at the saddle, where like atoms are paired by nearness. The saddle needn't lie beside the minimum, so the arrows needn't show a single hop, and an atom's periodic image may be nearer to the guest than the place that is shown.", "unit_cell_ang": [[5.666, 0.0, 0.0], [0.0, 5.666, 0.0], [0.0, 0.0, 5.666]], "supercell_ang": [[0.0, -11.332, 0.0], [-11.332, 0.0, 0.0], [0.0, 0.0, -11.332]], "atoms": ["Mg 0.00 0.00 0.00 → -0.70 0.70 -0.70", "Se 1.44 1.45 -1.44 → 1.49 1.47 -1.46", "Se -1.44 1.44 1.44 → -1.46 1.47 1.49", "Se -1.44 -1.44 -1.44 → -1.46 -1.49 -1.46", "Se 1.44 -1.44 1.44 → 1.38 -1.38 1.38", "Zn 0.00 0.00 -2.99 → 0.10 -0.10 -3.15", "Zn 0.00 3.00 0.00 → 0.10 3.15 0.11", "Zn -2.99 0.00 0.00 → -3.15 -0.10 0.10", "Zn 0.00 -2.99 0.00 → 0.01 -2.88 0.01", "Zn 2.99 0.00 0.00 → 2.88 -0.01 0.01", "Zn 0.00 0.00 3.00 → 0.01 -0.01 2.88"]}, "run_times": ["r²SCAN single point, in the DFT code, 2 runs (65 atoms): 32 to 34 s each on 16 vCPUs (AMD EPYC).", "HSE06 single point, in the DFT code, 2 runs (65 atoms): 186 to 200 s each on 16 vCPUs (AMD EPYC).", "RPA+ single point on r²SCAN's orbitals, in the DFT code, 2 runs (65 atoms): 1,881 to 2,036 s each on 32 vCPUs (AMD EPYC).", "RPA+ single point on HSE06's orbitals, in the DFT code, 2 runs (65 atoms): 2,268 to 2,344 s each on 32 vCPUs (AMD EPYC)."]}